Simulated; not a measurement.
{"formula": "Mg6RhPd2", "space_group": "P-3m1", "property": "optical response and colour of a metal", "method": {"name": "r²SCAN", "program": "dft", "known_error": "In our tests on 21 metals, its reflectance near 633 nm missed the measured one by 4 percentage points in the median, but by 19 to 28 in copper, TiN and AuAl₂, and in an earlier test by 38 in VN."}, "notes": ["The spectrum is that of independent particles, without local fields or spin–orbit coupling. The free electrons' damping isn't calculated, but taken as 0.1 eV. The transitions between bands are smeared by 0.1 eV, and their lifetimes, which would smooth peaks and dips, are left out.", "A reflectance is a flat surface's at normal incidence, and the colour is that of its mirror reflection in daylight. They and ε are means over polarisations. The film is free-standing and has that mean ε, and the sunlight is AM1.5G. The sphere is far smaller than the wavelength, and a value for a range is a mean over photon energy.", "The lowest plasmon is taken as the first energy at which ε₁ rises through zero with an ε₂ under 2, or under 5 if that zero is sharp. The strongest peak of energy loss can lie far higher. Over 8 eV ε₁ often grazes zero, so the plasmon can be many eV wide, and another zero could have counted. Its energy hasn't been tested against measurement."], "structure": {"cell": {"a": 4.567, "c": 8.527}, "sites": [["Mg", "2c", 0, 0, 0.2985], ["Mg", "2d", "1/3", "2/3", 0.087], ["Mg", "2d", "1/3", "2/3", 0.4376], ["Rh", "1a", 0, 0, 0], ["Pd", "2d", "1/3", "2/3", 0.7622]], "relaxed_in": "r²SCAN", "starting_structure": "a calculated one from the Alexandria database"}, "values": {"unscreened_plasma_energy_of_free_electrons_eV": 5.57, "least_unscreened_plasma_energy_over_polarisations_eV": 5.22, "polarisation_of_plasmon_and_onset": "none, as they are those of the mean ε", "lowest_plasmon_eV": 12.76, "interband_onset_eV": null, "reflectance_percent": {"450 nm": 57, "550 nm": 59, "633 nm": 63, "650 nm": 64}, "permittivity_at_633_nm": {"ε1": -8.1, "ε2": 12}, "interband_ε2": {"0.5 eV": 101, "0.75 eV": 58, "1 eV": 32, "1.25 eV": 17, "1.5 eV": 13, "2 eV": 12, "3 eV": 8.4, "5 eV": 4.0}, "plasmonic_quality_−ε1/ε2_at_633_nm": 0.66, "colour_CIELAB": {"L*": 82, "a*": 1, "b*": 2, "C*": 2}, "sunlight_absorbed_by_an_opaque_piece_percent": 29, "daylight_through_a_10_nm_film_percent": 32, "width_of_hyperbolic_range_eV": 0.0, "absorption_of_a_small_sphere_in_water_um2_per_um3": {"400 to 700 nm": 23, "700 to 1350 nm": 4.3}, "mean_interband_ε2_from_800_to_2500_nm": 40}, "ground_state": {"method": "r²SCAN", "program": "dft", "energy_above_hull_meV_per_atom": 51, "magnetic_order": "none"}, "notes_on_the_results": {"notes": ["The free electrons' plasma energy is 5.57 eV (5.7 across c and 5.2 along c). The mean ε₁ first rises through zero at 8.29 eV, but with an ε₂ of 2.0 that is too damped to count as a plasmon. With such a loss a zero counts only if its width is under a fifth of its energy, and this one's width is more than that energy. The lowest zero that is sharp, or has little loss, is the plasmon at 12.76 eV.", "The mean ε₂ of the transitions between bands is already over 1 at 0.3 eV, the lowest energy that is looked at, so no onset is given. A clear window, in which it stays under 1 just above the plasmon, is looked for only where the plasmon lies under 5 eV.", "At 633 nm, depending on the polarisation, it reflects 62% across c and 65% along c, a contrast of 3 points.", "The absorption of a small sphere of it in water has no strong, clear peak between 0.5 and 5 eV, but rises to 128 μm² per μm³ by 5 eV. The sphere's plasmon needs ε₁ near −3.5 and a small ε₂."]}, "run_times": {"this_property": ["r²SCAN single point with independent-particle optics (9 atoms, 450 k-points, 119 bands, k·p interpolation between the k-points): 66 s on 4 vCPUs (AMD EPYC)."]}}